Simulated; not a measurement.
{"formula": "Ta3Pt2N", "space_group": "P4_132", "property": "Bader charges", "method": {"name": "r²SCAN, with Bader's analysis of the density", "program": "our DFT code", "known_error": "In our tests on over 100 crystals, our DFT code's and VASP's mean charges of an element differed by 0.01 e in the median, and by about 0.3 e at most, in perchlorates, where our DFT code's match a calculation with all the electrons."}, "notes": ["A Bader charge is not an oxidation state: in a salt it's usually smaller, and in an alloy it also counts how the atoms share the space.", "Our own script averages the atoms' charges, and gives any maximum of the density on a bond between two like atoms of a non-metal or metalloid to those atoms.", "Electrons between the atoms, as in an electride, count as an atom's unless the density has a maximum there.", "The values leave out spin–orbit coupling."], "values": {"mean_charges_e": {"Ta": 1.44, "Pt": -1.26, "N": -1.79}, "mean_basin_volumes_Å3": {"Ta": 12.8, "Pt": 18.9, "N": 9.8}}, "structure": {"cell": {"a": 7.01}, "sites": [["Ta", "12d", 0.125, 0.2028, 0.4528], ["Pt", "8c", 0.0584, 0.0584, 0.0584], ["N", "4a", 0.375, 0.375, 0.375]], "relaxed_in": "r²SCAN", "starting_structure": "a calculated one from the Alexandria database"}, "ground_state": {"method": "r²SCAN", "program": "our DFT code", "energy_above_hull_meV_per_atom": 37, "magnetic_order": "none"}, "run_times": {"this_property": ["Our DFT code, r²SCAN single point with Bader charges (24 atoms, 256 k-points): 3.3 min on 4 vCPUs (Intel Xeon)."]}}